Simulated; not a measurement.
{"formula": "Ca3ZnIn2", "space_group": "Cmmm", "property": "Bader charges", "method": {"name": "r²SCAN, with Bader's analysis of the density", "program": "our DFT code", "known_error": "In our tests on over 100 crystals, our DFT code's and VASP's mean charges of an element differed by 0.01 e in the median, and by about 0.3 e at most, in perchlorates, where our DFT code's match a calculation with all the electrons."}, "notes": ["A Bader charge is not an oxidation state: in a salt it's usually smaller, and in an alloy it also counts how the atoms share the space.", "Our own script averages the atoms' charges, and gives any maximum of the density on a bond between two like atoms of a non-metal or metalloid to those atoms.", "Electrons between the atoms, as in an electride, count as an atom's unless the density has a maximum there."], "structure": {"cell": {"a": 5.342, "b": 15.987, "c": 3.803}, "sites": [["Ca", "2a", 0, 0, 0], ["Ca", "4i", 0, 0.3408, 0], ["Zn", "2c", 0.5, 0, 0.5], ["In", "4j", 0, 0.1708, 0.5]], "relaxed_in": "r²SCAN", "starting_structure": "a calculated one from the Alexandria database"}, "values": {"mean_charges_e": {"Ca": 1.3, "Zn": -1.26, "In": -1.33}, "mean_basin_volumes_Å3": {"Ca": 15.6, "Zn": 34.8, "In": 40.4}}, "ground_state": {"method": "r²SCAN", "program": "our DFT code", "energy_above_hull_meV_per_atom": 26, "magnetic_order": "none"}, "run_times": {"this_property": ["Our DFT code, r²SCAN single point with Bader charges (6 atoms, 486 k-points): 22 s on 4 vCPUs (AMD EPYC)."]}}